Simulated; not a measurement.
{"material": "amorphous Ge₃₀As₂₁Te₂₇S₂₂", "family": "selector and phase-change alloys", "design": {"base": "Ge", "second": "Te", "second_percent": 27, "third": "As", "third_percent": 21, "fourth": "S", "fourth_percent": 22}, "nominal_atomic_percent": {"As": 21.0, "Ge": 30.0, "S": 22.0, "Te": 27.0}, "method": "One cell of this glass, which learned potentials quenched from the melt and DFT then relaxed. One cell's values scatter about the glass's. The melts were cooled under a load, which was chosen to bring six trial glasses near their measured densities. So fast a quench leaves more disorder than a real glass has, and the composition may really crystallise or unmix. VASP then calculated the cells in r²SCAN+rVV10 at one k-point, without spin. A cell counts as relaxed if no force is over 0.15 eV/Å. A learned potential proposes how the ions follow a strain or a field, and directions in which it slides are pinned. That can leave one cell's modulus a fifth too high. The moduli are Voigt's averages, an upper bound. Neighbours are counted within 0.4 Å of the sum of their covalent radii but not across four-membered rings, and their means are over the atoms. The mean bond length averages each kind of bond's median. The formation energy is from the elements' crystals and molecules, whose runs had their own cutoff and k-meshes, with no correction. The electrons' responses are plain r²SCAN's. The spectrum is of independent electrons on a finer mesh, with the empty bands raised by HSE06's shift. Tauc's line is fitted where α is 100,000 to 400,000 per cm. The index is at 1550 nm, from that spectrum alone. The index leaves out the defects' absorption, below the Tauc gap or under 0.25 eV in r²SCAN. A nearly gapless cell's index can be a fifth from the others'.", "check_against_measurements": {"summary": "Against measurements on chalcogenide films and glasses, this method's mean error, and its root-mean-square error in a change, were: density 3% low and 4% (32 cases, and 1 with no value); Young's modulus 14% low and 20% (32 cases); index 7% high and 11% (18 cases); dielectric constant κ 4% high and 24% (8 cases, and 2 with no value); Tauc gap 22% low and 29% (27 cases). Over amorphous materials of all sorts, they were 1% high and 2% for 50 bond lengths, and 1% high and 13% for 53 coordination numbers. Between like materials the Tauc gap did no better than predicting no change. There were too few cases to judge dielectric constant κ. No formation energy or thermal conductivity was compared.", "properties": {"density": {"bar": "met", "least_change_taken_as_resolved": "10%"}, "Young's modulus": {"bar": "missed, with an error in a change of 20%, against a bar of 13% and 44% for predicting no change", "least_change_taken_as_resolved": "22%"}, "refractive index": {"bar": "missed, with an error in a change of 11%, against a bar of 3.5% and 22% for predicting no change", "least_change_taken_as_resolved": "13%"}, "mean bond length": {"bar": "missed, with an error in a change of 2.7% among films, against a bar of 2% and 22% for predicting no change", "least_change_taken_as_resolved": "4%"}, "mean coordination number": {"bar": "missed, with an error in a change of 13% (15% among films), against a bar of 10% and 69% for predicting no change", "least_change_taken_as_resolved": "17%"}}, "failed": {"Tauc gap, between like materials": "an error in a change of 29%, against a bar of 9% and 24% for predicting no change"}}, "atoms_in_the_cell": {"As": 22, "Ge": 31, "S": 23, "Te": 28}, "density_g_per_cm3": 4.575, "youngs_modulus_gpa": 23.402, "mean_coordination": 2.788, "mean_bond_length_angstrom": 2.477, "formation_energy_ev_per_atom": -0.029, "refractive_index": 3.348, "tauc_gap_ev": 1.051, "bulk_modulus_gpa": 17.752, "shear_modulus_gpa": 9.139, "hse06_gap_between_levels_at_gamma_ev": 1.027, "failures": ["It gave no response to a field. Its Born charges missed their sum rule by over 0.1 e an atom, as a stalled run's can, and it is left out."], "structure_from_the_learned_potential": {"cubic_cell_side_angstrom": 14.275, "positions_angstrom": {"As": [[13.015, 4.203, 11.785], [7.206, 8.735, 9.392], [14.025, 5.998, 10.406], [10.895, 0.552, 11.897], [1.638, 6.736, 11.844], [9.341, 11.101, 2.496], [13.429, 9.871, 11.396], [7.579, 7.99, 2.825], [1.513, 9.229, 11.508], [3.748, 11.582, 4.976], [4.067, 11.276, 0.698], [11.842, 5.415, 7.942], [5.294, 9.642, 4.715], [12.153, 12.83, 11.266], [4.07, 8.826, 1.352], [0.312, 0.895, 13.162], [9.319, 7.714, 8.511], [13.322, 4.983, 6.003], [3.511, 2.288, 8.329], [2.253, 10.516, 3.225], [2.93, 10.345, 7.654], [7.152, 10.161, 1.698]], "Ge": [[3.095, 4.309, 5.374], [12.66, 5.339, 1.989], [0.347, 2.43, 11.225], [10.499, 2.068, 0.693], [9.362, 3.258, 2.529], [5.561, 0.911, 5.231], [7.975, 4.135, 9.739], [8.408, 5.577, 7.727], [7.468, 10.231, 5.727], [6.92, 0.33, 12.924], [10.432, 1.625, 9.673], [0.445, 12.252, 3.163], [7.067, 9.722, 13.474], [10.203, 13.863, 1.01], [0.399, 1.66, 3.627], [3.784, 3.339, 1.994], [13.189, 10.249, 8.974], [13.086, 13.674, 9.201], [7.697, 6.558, 0.848], [12.805, 12.012, 0.456], [2.317, 2.356, 13.526], [10.117, 12.076, 9.752], [7.525, 2.811, 13.268], [10.907, 8.072, 0.735], [11.575, 3.828, 9.827], [1.729, 7.114, 2.883], [4.959, 13.867, 8.149], [1.795, 11.957, 14.236], [2.018, 8.71, 9.201], [9.93, 8.725, 2.885], [8.775, 8.167, 6.172]], "S": [[0.249, 10.403, 0.175], [3.455, 0.566, 6.747], [8.666, 11.738, 4.617], [11.098, 10.455, 8.345], [1.077, 8.849, 4.158], [10.128, 4.323, 6.961], [9.555, 6.643, 13.902], [9.819, 5.048, 10.629], [0.078, 12.077, 8.309], [0.319, 5.411, 3.209], [2.168, 7.757, 0.777], [6.711, 13.826, 6.828], [9.008, 13.672, 12.078], [2.445, 3.244, 11.43], [2.017, 4.045, 0.652], [1.213, 13.542, 1.481], [4.958, 1.215, 9.705], [9.731, 3.253, 13.196], [12.636, 11.562, 2.76], [7.532, 6.294, 5.729], [12.931, 7.141, 0.69], [2.691, 2.471, 4.121], [8.238, 1.923, 9.451]], "Te": [[5.615, 7.482, 13.644], [1.389, 5.017, 7.197], [7.58, 0.037, 1.232], [8.744, 9.48, 11.454], [10.85, 14.121, 7.807], [4.504, 8.405, 6.869], [12.952, 2.963, 0.933], [14.243, 8.273, 7.658], [12.158, 7.615, 11.273], [11.159, 8.446, 5.125], [7.452, 11.076, 8.179], [1.727, 13.291, 11.99], [4.048, 11.841, 9.452], [5.294, 11.401, 12.688], [12.942, 2.474, 5.522], [0.104, 1.625, 8.759], [3.995, 6.121, 3.715], [8.788, 1.73, 4.543], [0.464, 13.72, 5.217], [7.017, 4.056, 1.442], [4.844, 13.296, 3.416], [4.28, 1.113, 0.267], [10.782, 10.387, 13.9], [10.531, 5.375, 3.505], [10.803, 0.018, 3.625], [5.108, 3.98, 6.999], [3.463, 6.671, 9.932], [6.242, 4.513, 11.623]]}}, "structure_relaxed_by_dft": {"cubic_cell_side_angstrom": 14.39, "positions_angstrom": {"As": [[13.166, 4.305, 11.884], [7.248, 8.659, 9.46], [14.106, 6.152, 10.473], [10.302, 0.28, 11.848], [1.577, 6.88, 11.972], [9.235, 11.306, 2.528], [13.561, 10.006, 11.627], [7.618, 8.061, 2.9], [1.534, 9.353, 11.537], [3.737, 11.632, 4.987], [4.116, 11.333, 0.623], [11.943, 5.341, 7.931], [5.299, 9.692, 4.723], [12.338, 13.247, 11.448], [4.123, 8.882, 1.429], [0.406, 0.982, 13.336], [9.394, 7.777, 8.536], [13.386, 4.846, 5.967], [3.559, 2.335, 8.371], [2.295, 10.535, 3.221], [2.904, 10.351, 7.622], [7.118, 10.206, 1.735]], "Ge": [[3.067, 4.31, 5.459], [12.757, 5.533, 2.055], [0.468, 2.555, 11.413], [10.644, 2.232, 0.645], [9.54, 3.336, 2.567], [5.539, 0.853, 5.332], [8.092, 4.326, 9.801], [8.515, 5.641, 7.725], [7.427, 10.36, 5.799], [6.716, 0.585, 13.037], [10.388, 1.721, 9.796], [0.472, 12.246, 3.158], [7.15, 9.761, 13.6], [10.456, 14.121, 0.744], [0.337, 1.569, 3.678], [4.013, 3.124, 2.304], [13.277, 10.409, 9.212], [13.307, 14.046, 9.33], [7.785, 6.637, 0.934], [12.983, 12.06, 0.422], [2.527, 2.309, 13.673], [10.693, 12.489, 9.761], [7.551, 3.004, 13.362], [10.927, 8.255, 0.843], [11.723, 3.848, 9.915], [1.807, 7.105, 2.943], [4.907, 13.924, 8.266], [1.834, 12.008, 14.3], [1.941, 8.752, 9.206], [9.913, 8.949, 2.958], [8.744, 8.286, 6.23]], "S": [[0.341, 10.411, 0.175], [3.465, 0.551, 6.828], [8.621, 11.886, 4.67], [11.058, 10.561, 8.732], [1.261, 8.835, 4.282], [10.173, 4.268, 6.999], [9.668, 6.705, 14.139], [9.995, 5.17, 10.647], [14.359, 12.287, 8.457], [0.351, 5.437, 3.209], [2.248, 7.751, 0.848], [6.693, 13.903, 6.98], [8.928, 13.036, 10.997], [2.578, 3.365, 11.657], [2.414, 3.909, 0.825], [1.242, 13.562, 1.467], [4.857, 1.178, 9.82], [9.798, 3.308, 13.223], [12.784, 11.562, 2.723], [7.558, 6.359, 5.778], [13.015, 7.425, 0.893], [2.636, 2.407, 4.329], [8.206, 2.103, 9.499]], "Te": [[5.665, 7.522, 13.889], [1.346, 5.153, 7.196], [7.781, 14.358, 1.03], [8.753, 9.332, 11.56], [11.031, 14.388, 7.858], [4.539, 8.442, 6.91], [13.079, 3.202, 0.95], [14.151, 8.45, 7.744], [12.281, 7.74, 11.476], [11.148, 8.565, 5.187], [7.445, 11.056, 8.309], [1.702, 13.445, 12.074], [3.936, 11.876, 9.499], [5.352, 11.39, 12.717], [13.1, 2.279, 5.723], [0.236, 1.819, 8.894], [4.07, 5.951, 3.659], [8.997, 1.624, 4.43], [0.484, 13.72, 5.224], [7.16, 4.114, 1.494], [4.864, 13.372, 3.446], [4.446, 0.795, 0.172], [10.83, 10.514, 13.976], [10.639, 5.455, 3.611], [10.977, 14.295, 3.425], [5.166, 3.983, 7.028], [3.346, 6.693, 9.998], [6.399, 4.827, 11.682]]}}, "run_times": ["melt and quench on a learned NEP in LAMMPS, and an anneal on PET-MAD-S 1.6, 6 runs (96 to 104 atoms): 810 to 995 s each on 4 vCPUs (Intel Xeon).", "r²SCAN+rVV10 relaxation in VASP, 6 runs (96 to 104 atoms): 503 to 1,821 s each on 16 vCPUs (AMD EPYC, Intel Xeon).", "r²SCAN response to a field in VASP, 3 runs (96 to 104 atoms): 1,148 to 4,193 s each on 16 vCPUs (AMD EPYC, Intel Xeon).", "r²SCAN+rVV10 force constants in VASP, 2 runs (96 atoms): 374 to 531 s each on 16 vCPUs (AMD EPYC, Intel Xeon).", "r²SCAN+rVV10 elastic constants in VASP, 6 runs (96 to 104 atoms): 793 to 1,221 s each on 16 vCPUs (AMD EPYC, Intel Xeon).", "HSE06 levels in VASP, 4 runs (96 to 104 atoms): 132 to 267 s each on 16 vCPUs (AMD EPYC, Intel Xeon).", "r²SCAN optical spectrum in VASP, 4 runs (96 to 104 atoms): 428 to 819 s each on 16 vCPUs (AMD EPYC, Intel Xeon).", "r²SCAN response to a field in VASP, with no result: 9,980 s on 16 vCPUs (AMD EPYC)."]}